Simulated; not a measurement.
{"formula": "Ca6Au3Ge5", "space_group": "Cm", "property": "electric field gradients and quadrupole couplings", "method": {"name": "r²SCAN", "program": "dft", "known_error": "These runs use's own PAW data, which differ from the ground state's."}, "notes": ["The gradients are for atoms at rest. Vzz is the tensor's principal value of largest size. A coupling is the size of eQVzz/h, for the isotope's tabulated quadrupole moment Q (Stone, IAEA, INDC(NDS)-0833, 2021). A site's number counts its element's sites in the structure's order.", "Spin–orbit coupling is left out, which can move the gradients at and beside Au. In our tests it moved some heavy elements' by next to nothing, and Bi's in Bi₂Se₃ by over half."], "caution": "Some of these results are doubtful; see the notes after them.", "values": {"sites": {"Ca1": {"Vzz_1e21_V_per_m2": -0.66, "asymmetry": 0.86, "isotope": "43Ca", "quadrupole_coupling_size_MHz": 0.651, "highest_NQR_line_MHz": 0.128}, "Ca2": {"Vzz_1e21_V_per_m2": 0.5, "asymmetry": 0.22, "isotope": "43Ca", "quadrupole_coupling_size_MHz": 0.489, "highest_NQR_line_MHz": 0.104}, "Ca3": {"Vzz_1e21_V_per_m2": 1.42, "asymmetry": 0.17, "isotope": "43Ca", "quadrupole_coupling_size_MHz": 1.4, "highest_NQR_line_MHz": 0.3}, "Ca4": {"Vzz_1e21_V_per_m2": -0.92, "asymmetry": 0.13, "isotope": "43Ca", "quadrupole_coupling_size_MHz": 0.91, "highest_NQR_line_MHz": 0.195}, "Ca5": {"Vzz_1e21_V_per_m2": -0.98, "asymmetry": 0.21, "isotope": "43Ca", "quadrupole_coupling_size_MHz": 0.964, "highest_NQR_line_MHz": 0.206}, "Ca6": {"Vzz_1e21_V_per_m2": -1.37, "asymmetry": 0.3, "isotope": "43Ca", "quadrupole_coupling_size_MHz": 1.35, "highest_NQR_line_MHz": 0.287}, "Au1": {"Vzz_1e21_V_per_m2": 38.8, "asymmetry": 0.13, "Vzz_axis": "at 87° to its shortest bond (to Ge)", "isotope": "197Au", "quadrupole_coupling_size_MHz": 513, "highest_NQR_line_MHz": 257}, "Au2": {"Vzz_1e21_V_per_m2": 29.3, "asymmetry": 0.48, "Vzz_axis": "at 88° to its shortest bond (to Ge)", "isotope": "197Au", "quadrupole_coupling_size_MHz": 387, "highest_NQR_line_MHz": 201}, "Au3": {"Vzz_1e21_V_per_m2": -12.6, "asymmetry": 0.77, "Vzz_axis": "towards a neighbouring Ge", "isotope": "197Au", "quadrupole_coupling_size_MHz": 166, "highest_NQR_line_MHz": 90.9}, "Ge1": {"Vzz_1e21_V_per_m2": 7.95, "asymmetry": 0.96, "isotope": "73Ge", "quadrupole_coupling_size_MHz": 37.7, "highest_NQR_line_MHz": 5.78}, "Ge2": {"Vzz_1e21_V_per_m2": 8.28, "asymmetry": 0.67, "isotope": "73Ge", "quadrupole_coupling_size_MHz": 39.2, "highest_NQR_line_MHz": 6.29}, "Ge3": {"Vzz_1e21_V_per_m2": 8.1, "asymmetry": 0.83, "isotope": "73Ge", "quadrupole_coupling_size_MHz": 38.4, "highest_NQR_line_MHz": 6.03}, "Ge4": {"Vzz_1e21_V_per_m2": 8.0, "asymmetry": 0.77, "isotope": "73Ge", "quadrupole_coupling_size_MHz": 37.9, "highest_NQR_line_MHz": 6.0}, "Ge5": {"Vzz_1e21_V_per_m2": 3.68, "asymmetry": 0.76, "isotope": "73Ge", "quadrupole_coupling_size_MHz": 17.4, "highest_NQR_line_MHz": 2.76}}}, "structure": {"cell": {"a": 10.83, "b": 4.494, "c": 14.344, "beta": 110.14}, "sites": [["Ca", "2a", 0, 0, 0], ["Ca", "2a", 0.0615, 0, 0.5382], ["Ca", "2a", 0.1422, 0, 0.3086], ["Ca", "2a", 0.2058, 0, 0.8476], ["Ca", "2a", 0.3451, 0, 0.1553], ["Ca", "2a", 0.8616, 0, 0.696], ["Au", "2a", 0.3537, 0, 0.5426], ["Au", "2a", 0.4922, 0, 0.3825], ["Au", "2a", 0.8385, 0, 0.3081], ["Ge", "2a", 0.4962, 0, 0.8477], ["Ge", "2a", 0.5742, 0, 0.6975], ["Ge", "2a", 0.6301, 0, 0.1465], ["Ge", "2a", 0.7082, 0, 0.9983], ["Ge", "2a", 0.7453, 0, 0.4665]], "relaxed_in": "r²SCAN", "starting_structure": "a guess, made by putting other elements into another crystal's structure, and relaxing or resizing it with learned potentials"}, "ground_state": {"method": "r²SCAN", "program": "dft", "energy_above_hull_meV_per_atom": 6, "magnetic_order": "none"}, "notes_on_the_results": {"notes": ["By Löwdin's projections in the DFT code, Au1's d orbitals hold 9.61 electrons, and dxy + dx²−y² − (dxz + dyz)/2 − dz² is −0.07, with z along the axis of Vzz; Au2's d orbitals hold 9.68 electrons, and dxy + dx²−y² − (dxz + dyz)/2 − dz² is −0.04, with z along the axis of Vzz; Au3's d orbitals hold 9.64 electrons, and dxy + dx²−y² − (dxz + dyz)/2 − dz² is +0.02, with z along the axis of Vzz. These counts move charge from anions to cations, so they compare only between sites with like neighbours, and to about 0.03 electron. A positive imbalance makes Vzz more positive, but uneven p orbitals, which aren't counted, often outweigh it.", "The gradient at Au1, Au2 and Au3 is less sure than the known error says. Those of linear gold(I) were 11 to 38% too small, and those of square-planar gold(III) up to 1.9 mm/s off, most of all where the measured one is near zero.", "At Ca1, Ca2, Ca3, Ca4, Ca5, Ca6, Ge1, Ge2, Ge3, Ge4 and Ge5, a coarser mesh of k-points may change the gradient by up to a quarter, or by 0.04 × 10²¹ V/m² where it is small.", "Where the asymmetry is near 1, Vzz's sign and axis say little."]}, "run_times": {"this_property": ["r²SCAN single point with electric field gradients (14 atoms, 720 k-points): 3.1 min on 16 vCPUs (Intel Xeon).", "r²SCAN single point with electric field gradients on a coarser k-mesh as a check (14 atoms, 288 k-points): 4.1 min on 4 vCPUs (Intel Xeon).", "r²SCAN single point (14 atoms, 288 k-points): 34 s on 16 vCPUs (AMD EPYC).", "Together these used 74 vCPU-minutes."]}}